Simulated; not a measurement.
{"formula": "Bi11Co2O20", "space_group": "P1", "property": "orbital make-up of the electronic states", "method": {"name": "r²SCAN+U (U = 2.3 eV on Co), with Löwdin's projections of the states", "program": "our DFT code", "known_error": "In our tests on eleven compounds of Cr to Ni, VASP's U, which acts on other orbitals than our DFT code's, gave the d states 1 to 9 points more of the valence edge, in one made the lowest empty state another band's, and moved the d states' centre up by up to 0.4 eV and the anion's p down by up to 0.6 in the five where those were compared, while another choice of orbitals often changes a share by 10 to 60% of itself."}, "notes": ["Our DFT code projects the states on free atoms' orbitals, made orthogonal by Löwdin's method, and our own script averages over energy, so counts and shares are approximate.", "A shell's centre is the mean energy of the middle 80% of its filled states, over all its element's atoms, and its marks are the means around their 10% and 90% points. Its count includes its share of the bonds, so a formally empty shell has one too.", "What a shell has below the lowest energy that is counted, as in the 2s bands of N, O and F, is left out, so its count can be short.", "Energies are from the valence-band top, and states are counted down to −12 eV, or −17 for Bi 6s. A shell may have gaps between its marks, so its centre is a mean and needn't be a level. Weight in a distant band can pull a mark far out, and the centre too.", "The U lowers the filled states of the shell that it acts on and raises the empty ones, so these figures depend on its size.", "The shares of the highest filled and the lowest empty state are means over any states that are degenerate with them. Those within 0.3 eV can differ, since a flatter band nearby can outweigh that state.", "The rest of the states lies in shells that aren't named, such as most elements' outer s, or in no orbital, as between the atoms. Most metals' empty p shells aren't projected on, so their neighbours' counts and shares take in part of that weight.", "These states are calculated without spin–orbit coupling, which would split Bi 6p.", "The remaining notes are on the crystal's structure and ground state.", "In our tests on oxides, the gap in r²SCAN with a U missed measured ones by 0.5 eV on average, and was about as often too wide as too narrow.", "r²SCAN+U can choose the wrong magnetic order, or give one to a crystal that really has none."], "caution": "The crystal's structure or ground state is in some doubt; see the notes after the results.", "structure": {"cell": {"a": 8.599, "b": 8.832, "c": 8.869, "alpha": 109.26, "beta": 108.6, "gamma": 108.86}, "sites": [["Bi", "1a", 0, 0, 0], ["Bi", "1a", 0.001, 0.5574, 0.8665], ["Bi", "1a", 0.2909, 0.1814, 0.5042], ["Bi", "1a", 0.321, 0.3526, 0.9574], ["Bi", "1a", 0.3419, 0.7042, 0.3538], ["Bi", "1a", 0.466, 0.011, 0.1563], ["Bi", "1a", 0.4891, 0.6885, 0.7903], ["Bi", "1a", 0.6467, 0.499, 0.4553], ["Bi", "1a", 0.8137, 0.667, 0.1707], ["Bi", "1a", 0.8443, 0.0574, 0.5354], ["Bi", "1a", 0.9481, 0.3403, 0.2985], ["Co", "1a", 0.1785, 0.875, 0.6562], ["Co", "1a", 0.6375, 0.1008, 0.8112], ["O", "1a", 0.0077, 0.9162, 0.7085], ["O", "1a", 0.0381, 0.0957, 0.2856], ["O", "1a", 0.1365, 0.861, 0.4382], ["O", "1a", 0.1486, 0.2585, 0.6655], ["O", "1a", 0.162, 0.8579, 0.0509], ["O", "1a", 0.1785, 0.6751, 0.6553], ["O", "1a", 0.2599, 0.5769, 0.0152], ["O", "1a", 0.4, 0.471, 0.5408], ["O", "1a", 0.4183, 0.227, 0.2751], ["O", "1a", 0.4157, 0.0787, 0.8014], ["O", "1a", 0.5008, 0.9528, 0.3741], ["O", "1a", 0.528, 0.6014, 0.2966], ["O", "1a", 0.5366, 0.4846, 0.9178], ["O", "1a", 0.5577, 0.8488, 0.6485], ["O", "1a", 0.7544, 0.4567, 0.2574], ["O", "1a", 0.7657, 0.1072, 0.0315], ["O", "1a", 0.7872, 0.2266, 0.4068], ["O", "1a", 0.7868, 0.7397, 0.8993], ["O", "1a", 0.8269, 0.2125, 0.76], ["O", "1a", 0.942, 0.5297, 0.071]], "relaxed_in": "r²SCAN+U (U = 2.3 eV on Co)", "starting_structure": "a calculated one from the Alexandria database"}, "values": {"filled_shells": {"Bi 6s": {"electrons_per_atom": 1.7, "centre_eV": -8.29, "lower_mark_eV": -10.1, "upper_mark_eV": -1.2}, "Bi 6p": {"electrons_per_atom": 1.4, "centre_eV": -3.49, "lower_mark_eV": -5.3, "upper_mark_eV": -1.3}, "Co 3d": {"electrons_per_atom": 6.8, "centre_eV": -4.84, "lower_mark_eV": -6.6, "upper_mark_eV": -1.2}, "O 2p": {"electrons_per_atom": 5.0, "centre_eV": -2.54, "lower_mark_eV": -5.6, "upper_mark_eV": -0.8}}, "shares_within_0.3_eV_of_the_valence_band_top_percent": {"O 2p": 75, "Bi 6s": 11, "Co 3d": 7, "Bi 6p": 5, "the rest": 2}, "shares_within_0.3_eV_of_the_conduction_band_bottom_percent": {"Co 3d": 67, "O 2p": 26, "Bi 6p": 4, "Bi 6s": 1, "the rest": 2}, "shares_of_the_highest_filled_state_percent": {"O 2p": 77, "Bi 6s": 14, "Bi 6p": 5, "Co 3d": 2, "the rest": 2}, "shares_of_the_lowest_empty_state_percent": {"Co 3d": 59, "O 2p": 31, "Bi 6p": 6, "Bi 6s": 1, "the rest": 2}, "other_spins_edge_below_the_valence_band_top_eV": 0.07, "other_spins_edge_above_the_conduction_band_bottom_eV": 0.17, "top_and_bottom_have_opposite_spins": false}, "ground_state": {"method": "r²SCAN+U", "program": "our DFT code", "energy_above_hull_meV_per_atom": 53, "magnetic_order": "ferrimagnetic", "kind_of_order_is_decided_in_this_method": false}, "notes_on_the_results": {"notes": ["The remaining notes are on the crystal's structure and ground state.", "The magnetic order is undecided, since the lowest states are too close to rank with confidence.", "The gap depends on the order: in r²SCAN+U and on the same k-points, another state, with opposed spins and no net moment, has a gap that is 0.08 eV wider.", "The electrons with a U may settle in several states, and this is the lowest that a search found in this cell."]}, "run_times": {"this_property": ["Our DFT code, r²SCAN+U single point with density of states (33 atoms, 4×4×4 k-mesh, 8×8×8 k-mesh for the density of states, spin-polarised): 16 min on 16 vCPUs (AMD EPYC)."]}}